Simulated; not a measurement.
{"formula": "Mg3Rh2Zn4", "space_group": "C2/m", "property": "relaxed structure and formation energy", "method": {"name": "r²SCAN", "program": "dft", "known_error": "On alloys and other crystals with few anions or none in our tests, it missed measured formation enthalpies by 0.05 eV per atom and volumes by 1.5% on average. Its competing phases and elements may have used any of our builds. Put on one zero, their energies agreed within 0.13 meV per atom in nine of ten, but about one magnetic run in fifty ended in another state."}, "notes": ["A learned potential took the relaxation's first steps, and DFT finished it. No distortion of lower symmetry was looked for, except any that an order of spins or orbitals brings, so the crystal may be unstable against one.", "The hull is built from a list of measured and predicted phases of these elements, in the same method. Most of those were relaxed by a learned potential and then loosely by DFT, which in a few left the potential's cell as it was.", "In our tests the cohesive energies of 22 transition metals missed by 0.4 eV per atom on average, and a compound carries its elements' errors in proportion.", "The states at the Fermi level are averaged over about 0.1 eV.", "A label such as Mg1 counts that element's sites, in the structure's order.", "The formation energy is relative to hcp Mg, fcc Rh and hcp Zn.", "Our list of phases has no other structure of this formula, so none was compared."], "values": {"formation_energy_eV_per_atom": -0.352, "energy_above_hull_meV_per_atom": 63, "cohesive_energy_eV_per_atom": 2.79, "band_gap_eV": 0.0, "states_at_fermi_level_per_eV_per_atom": 0.33, "unenhanced_sommerfeld_coefficient_mJ_per_K2_per_mol_of_atoms": 0.79, "density_g_per_cm3": 6.71, "volume_Å3_per_atom": 14.86, "magnetic_order": "none", "dimensions_of_bonding": 3, "is_polar": false, "nearest_neighbours_Å": {"Mg–Rh": 2.64, "Zn–Zn": 2.66}, "neighbours": {"Mg1": "4 Rh at 2.64 Å and 8 Zn (2 at 2.71, 2 at 2.76 and 4 at 2.80 Å) [cuboctahedron]", "Mg2": "3 Rh (2 at 2.69 and 1 at 2.88 Å), 6 Zn at 2.70 to 2.88 Å and 3 Mg (2 at 2.81 and 1 at 2.98 Å) [cuboctahedron]", "Rh": "5 Mg (2 at 2.64, 2 at 2.69 and 1 at 2.88 Å) and 7 Zn at 2.69 to 2.85 Å [cuboctahedron]", "Zn1": "3 Zn (2 at 2.66 and 1 at 2.88 Å), 6 Mg at 2.71 to 2.88 Å and 3 Rh (2 at 2.77 and 1 at 2.81 Å) [cuboctahedron]", "Zn2": "4 Zn at 2.66 Å, 4 Rh (1 at 2.69, 1 at 2.72 and 2 at 2.85 Å) and 4 Mg (1 at 2.70, 1 at 2.76 and 2 at 2.80 Å) [cuboctahedron]"}, "shortest_distances_of_other_pairs_Å": {"Rh–Rh": 3.59}, "lowest_mixture_of_other_formulas": [{"formula": "Mg2RhZn3", "space_group": "R-3m", "share_of_atoms": 0.76, "formation_energy_eV_per_atom": -0.399, "structure_is_from": "Alexandria"}, {"formula": "Mg6Rh5Zn", "space_group": "Immm", "share_of_atoms": 0.133, "formation_energy_eV_per_atom": -0.474, "structure_is_from": "Alexandria"}, {"formula": "MgRh3Zn4", "space_group": "P4/mmm", "share_of_atoms": 0.107, "formation_energy_eV_per_atom": -0.454, "structure_is_from": "Alexandria"}], "energy_above_that_mixture_meV_per_atom": 63}, "structure": {"cell": {"a": 8.97, "b": 3.872, "c": 8.292, "beta": 111.71}, "sites": [["Mg", "2a", 0, 0, 0], ["Mg", "4i", 0.3212, 0, 0.4287], ["Rh", "4i", 0.3475, 0, 0.7861], ["Zn", "4i", 0.0115, 0, 0.6778], ["Zn", "4i", 0.3304, 0, 0.107]], "relaxed_in": "r²SCAN", "before_relaxation": {"source": "a calculated one from the Alexandria database", "space_group": "C2/m", "cell": {"a": 9.069, "b": 3.919, "c": 8.372, "beta": 111.67}, "sites": [["Mg", "2a", 0, 0, 0], ["Mg", "4i", 0.3213, 0, 0.4297], ["Rh", "4i", 0.3468, 0, 0.7848], ["Zn", "4i", 0.0106, 0, 0.6761], ["Zn", "4i", 0.3307, 0, 0.1073]]}}, "notes_on_the_results": {"notes": ["No lower state came from starting with parallel or opposed spins."]}, "run_times": {"relaxation_and_ground_state": ["The learned potential PET-MAD, first guess at the structure, which DFT may not use (9 atoms): 12 s on 4 vCPUs (AMD EPYC).", "r²SCAN single point, 9 runs (9 atoms): from 9 s (240 k-points, light settings) to 24 s (240 k-points, spin-polarised, light settings) on 4 vCPUs (AMD EPYC), summing to 2.2 min.", "r²SCAN single point, 5 runs: from 11 s (9 atoms, 675 k-points) to 15 s (18 atoms, 120 k-points, spin-polarised, light settings) on 16 vCPUs (AMD EPYC), summing to 65 s.", "r²SCAN relaxation, 2 runs (9 atoms): 12 s (288 k-points, 5 steps) and 12 s (675 k-points, 4 steps) on 16 vCPUs (AMD EPYC).", "r²SCAN single point with band energies (9 atoms, 320 k-points, bands at 432 k-points): 11 s on 16 vCPUs (AMD EPYC).", "Together these used 36 vCPU-minutes."]}}